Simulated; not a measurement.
{"formula": "Mg3TiTa3N8", "space_group": "R-3m", "property": "electric field gradients and quadrupole couplings", "method": {"name": "r²SCAN", "program": "dft", "known_error": "In our tests on 74 crystals, 83 quadrupole couplings of various elements lay typically 10% from the measured ones, and within 25% four times in five, though small ones can be far off."}, "notes": ["The gradients are for atoms at rest. Vzz is the tensor's principal value of largest size. A coupling is the size of eQVzz/h, for the isotope's tabulated quadrupole moment Q (Stone, IAEA, INDC(NDS)-0833, 2021). A site's number counts its element's sites in the structure's order.", "Spin–orbit coupling is left out, which can move the gradients at and beside Ta. In our tests it moved some heavy elements' by next to nothing, and Bi's in Bi₂Se₃ by over half."], "caution": "Some of these results are doubtful; see the notes after them.", "values": {"sites": {"Mg": {"Vzz_1e21_V_per_m2": 0.17, "asymmetry": 0.56, "isotope": "25Mg", "quadrupole_coupling_size_MHz": 0.82, "highest_NQR_line_MHz": 0.233}, "Ti": {"Vzz_1e21_V_per_m2": -0.88, "asymmetry": 0.0, "isotope": "49Ti", "quadrupole_coupling_size_MHz": 5.25, "highest_NQR_line_MHz": 1.12}, "Ta": {"Vzz_1e21_V_per_m2": 13.5, "asymmetry": 0.43, "isotope": "181Ta", "quadrupole_coupling_size_MHz": 1031, "highest_NQR_line_MHz": 217}, "N1": {"Vzz_1e21_V_per_m2": -0.18, "asymmetry": 0.0, "Vzz_axis": "along c", "isotope": "14N", "quadrupole_coupling_size_MHz": 0.089, "highest_NQR_line_MHz": 0.067}, "N2": {"Vzz_1e21_V_per_m2": -0.87, "asymmetry": 0.43, "Vzz_axis": "towards a neighbouring Ti", "isotope": "14N", "quadrupole_coupling_size_MHz": 0.432, "highest_NQR_line_MHz": 0.37}}}, "structure": {"cell": {"a": 6.097, "c": 15.228}, "sites": [["Mg", "9d", 0.5, 0, 0.5], ["Ti", "3a", 0, 0, 0], ["Ta", "9e", 0.5, 0, 0], ["N", "6c", 0, 0, 0.2526], ["N", "18h", 0.1639, 0.8361, 0.0739]], "relaxed_in": "r²SCAN", "starting_structure": "a calculated one from the Alexandria database"}, "ground_state": {"method": "r²SCAN", "program": "dft", "energy_above_hull_meV_per_atom": 90, "magnetic_order": "none"}, "notes_on_the_results": {"notes": ["At N1, a coarser mesh of k-points changes the gradient by 5%.", "By Löwdin's projections, N1's p orbital along the axis of Vzz holds 1.53 electrons, and the two across it 1.51 each on average; N2's p orbital along the axis of Vzz holds 1.46 electrons, and the two across it 1.48 each on average. These counts move charge from anions to cations, so they compare only between sites with like neighbours, and to about 0.03 electron. In our tests an imbalance of under 0.2 electron followed the gradient poorly.", "At Mg, Ti and Ta, a coarser mesh of k-points may change the gradient by up to a quarter, or by 0.04 × 10²¹ V/m² where it is small.", "The remaining notes are on the crystal's structure and ground state.", "The ground state's Fermi level lies about 1.0 eV above a gap of about 0.5 eV, with 1 electron between them for every 15 atoms."]}, "run_times": {"this_property": ["r²SCAN single point with electric field gradients (15 atoms, 11×11×11 k-mesh): 12 s on 16 vCPUs (AMD EPYC).", "r²SCAN single point with electric field gradients (15 atoms, 8×8×8 k-mesh): 19 s on 4 vCPUs (AMD EPYC).", "r²SCAN single point (15 atoms, 8×8×8 k-mesh): 20 s on 4 vCPUs (AMD EPYC).", "Together these used 5.8 vCPU-minutes."]}}